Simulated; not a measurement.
{"material": "amorphous B₆₄Si₃₁Sr₅ oxide", "family": "silicate glasses and oxynitrides", "design": {"base": "B", "second": "Sr", "second_percent": 5, "third": "Si", "third_percent": 31, "fourth": null, "fourth_percent": 0, "nitrogen": 0}, "nominal_atomic_percent": {"B": 24.33, "O": 61.98, "Si": 11.79, "Sr": 1.9}, "method": "One cell of this glass, which learned potentials quenched from the melt and DFT then relaxed. One cell's values scatter about the glass's. Springs kept the hot anions from pairing. So fast a quench leaves more disorder than a real glass has, and the composition may really crystallise or unmix. VASP then calculated the cells in r²SCAN+rVV10 at one k-point, without spin. A cell counts as relaxed if no force is over 0.15 eV/Å. A learned potential proposes how the ions follow a strain or a field, and directions in which it slides are pinned. That can leave one cell's modulus a fifth too high. The moduli are Voigt's averages, an upper bound. Neighbours are counted within 1.32 times the cation's usual distance to its three nearest anions, and their means are over the cations. The mean bond length averages each kind of bond's median. The formation energy is from the elements' crystals and molecules, whose runs had their own cutoff and k-meshes, with no correction. The electrons' responses are plain r²SCAN's. The spectrum is of independent electrons on a finer mesh, with the empty bands raised by HSE06's shift. Tauc's line is fitted where α is 30,000 to 200,000 per cm, and no gap is given where it ends well below the cells' lowest transitions. The index is at 633 nm, from ε∞ in a finite field, with that spectrum's dispersion.", "check_against_measurements": {"summary": "Against measurements on dense films and bulk glasses of oxides and oxynitrides, this method's mean error, and its root-mean-square error in a change, were: density 1% low and 5% (45 cases); Young's modulus 18% low and 21% (29 cases); index 1% high and 3% (34 cases); dielectric constant κ 3% low and 37% (76 cases); Tauc gap 13% low and 23% (31 cases, and 1 with no value). Over amorphous materials of all sorts, they were 1% high and 2% for 50 bond lengths, and 1% high and 13% for 53 coordination numbers. No formation energy or thermal conductivity was compared.", "properties": {"density": {"bar": "met", "least_change_taken_as_resolved": "12%"}, "Young's modulus": {"bar": "missed, with an error in a change of 21% (23% among films), against a bar of 11% and 64% for predicting no change", "least_change_taken_as_resolved": "26%"}, "refractive index": {"bar": "missed, with an error in a change of 4.1% among films, against a bar of 3.5% and 19% for predicting no change", "least_change_taken_as_resolved": "7%"}, "dielectric constant κ": {"bar": "missed, with an error in a change of 37% (45% among films), against a bar of 15% and 90% for predicting no change", "least_change_taken_as_resolved": "57%"}, "Tauc gap": {"bar": "missed, with an error in a change of 23%, against a bar of 9% and 39% for predicting no change", "least_change_taken_as_resolved": "26%"}, "mean bond length": {"bar": "missed, with an error in a change of 2.7% among films, against a bar of 2% and 22% for predicting no change", "least_change_taken_as_resolved": "4%"}, "mean coordination number": {"bar": "missed, with an error in a change of 13% (15% among films), against a bar of 10% and 69% for predicting no change", "least_change_taken_as_resolved": "17%"}}}, "atoms_in_the_cell": {"B": 24, "O": 62, "Si": 12, "Sr": 2}, "density_g_per_cm3": 2.28, "youngs_modulus_gpa": 39.056, "mean_coordination": 3.579, "mean_bond_length_angstrom": 1.587, "formation_energy_ev_per_atom": -2.731, "static_dielectric_constant": 4.383, "refractive_index": 1.508, "tauc_gap_ev": 7.734, "bulk_modulus_gpa": 29.018, "shear_modulus_gpa": 15.308, "electronic_dielectric_constant": 2.249, "hse06_gap_between_levels_at_gamma_ev": 6.873, "failures": [], "structure_from_the_learned_potential": {"cubic_cell_side_angstrom": 10.915, "positions_angstrom": {"B": [[8.629, 2.905, 5.985], [8.981, 5.943, 8.804], [4.825, 10.324, 3.357], [3.812, 7.541, 0.095], [0.916, 9.304, 3.98], [1.775, 1.618, 8.369], [3.621, 0.093, 1.157], [2.419, 10.911, 5.183], [3.328, 5.154, 0.413], [9.499, 7.537, 6.828], [0.482, 5.551, 8.568], [0.184, 5.642, 2.6], [8.101, 3.294, 3.615], [4.151, 1.473, 4.362], [4.542, 3.75, 5.434], [2.708, 3.458, 9.692], [8.986, 10.084, 7.22], [1.888, 1.863, 1.933], [7.764, 9.214, 2.795], [8.331, 1.689, 0.145], [3.805, 3.496, 1.926], [6.973, 4.697, 9.909], [7.555, 9.907, 5.213], [5.47, 8.641, 5.099]], "O": [[2.445, 0.727, 1.434], [3.827, 3.581, 8.942], [6.325, 4.329, 8.782], [9.394, 2.64, 0.539], [1.274, 10.22, 4.93], [0.532, 1.911, 2.01], [8.75, 6.569, 7.668], [9.167, 0.149, 8.196], [6.602, 4.343, 0.26], [4.486, 5.807, 7.594], [8.867, 7.499, 5.512], [0.01, 7.227, 6.656], [2.005, 0.289, 8.565], [6.473, 10.245, 10.08], [7.187, 1.796, 1.019], [10.124, 6.196, 3.423], [2.89, 8.081, 0.927], [6.472, 9.286, 5.759], [8.379, 7.961, 2.926], [2.438, 4.272, 10.74], [10.0, 3.161, 5.998], [10.131, 2.522, 8.536], [5.029, 3.42, 6.668], [3.951, 10.862, 10.762], [4.8, 8.298, 10.478], [1.305, 6.342, 2.273], [8.011, 2.296, 7.04], [10.257, 5.69, 9.322], [3.86, 4.847, 1.622], [2.612, 2.965, 2.292], [10.57, 8.814, 4.031], [0.671, 4.541, 7.673], [7.835, 3.299, 4.953], [5.116, 0.564, 4.063], [8.637, 8.691, 10.47], [1.87, 8.843, 7.861], [1.47, 6.488, 8.661], [4.385, 10.389, 2.087], [4.922, 2.756, 1.703], [1.851, 2.425, 9.467], [8.036, 5.565, 9.77], [4.434, 2.786, 4.491], [7.707, 10.048, 3.86], [7.235, 9.578, 1.612], [3.201, 10.565, 6.26], [9.296, 2.795, 3.202], [2.551, 6.91, 6.18], [4.141, 5.026, 5.122], [9.451, 8.859, 7.524], [1.787, 8.891, 3.027], [8.813, 0.279, 0.155], [7.148, 3.794, 2.761], [10.762, 4.517, 1.889], [4.328, 9.867, 8.457], [7.874, 2.005, 9.694], [4.958, 9.082, 3.905], [1.341, 2.081, 7.146], [3.757, 6.234, 10.641], [8.47, 10.483, 6.025], [0.243, 8.269, 0.842], [5.024, 7.479, 5.618], [2.829, 1.039, 4.416]], "Si": [[4.054, 6.315, 6.113], [9.532, 7.592, 4.073], [8.717, 1.73, 8.39], [4.93, 9.832, 9.977], [2.897, 10.092, 7.766], [7.778, 9.916, 0.098], [6.484, 3.167, 1.403], [1.468, 7.373, 7.282], [1.498, 7.903, 1.744], [4.924, 4.308, 8.021], [10.212, 2.949, 1.873], [0.059, 3.099, 7.293]], "Sr": [[10.715, 9.817, 9.916], [9.163, 6.764, 0.757]]}}, "structure_relaxed_by_dft": {"cubic_cell_side_angstrom": 10.87, "positions_angstrom": {"B": [[8.573, 2.967, 5.974], [8.959, 5.901, 8.802], [4.816, 10.273, 3.345], [3.753, 7.559, 0.069], [0.885, 9.285, 3.934], [1.74, 1.675, 8.355], [3.617, 0.09, 1.158], [2.389, 0.068, 5.108], [3.353, 5.14, 0.502], [9.462, 7.464, 6.791], [0.509, 5.616, 8.626], [0.205, 5.586, 2.544], [8.022, 3.288, 3.603], [4.151, 1.518, 4.293], [4.532, 3.763, 5.384], [2.691, 3.47, 9.733], [9.013, 10.044, 7.141], [1.868, 1.81, 1.983], [7.715, 9.169, 2.748], [8.326, 1.599, 0.148], [3.8, 3.419, 1.944], [6.95, 4.558, 9.821], [7.591, 9.929, 5.143], [5.498, 8.654, 5.144]], "O": [[2.428, 0.69, 1.453], [3.848, 3.549, 9.029], [6.332, 4.216, 8.668], [9.393, 2.544, 0.543], [1.255, 10.242, 4.836], [0.517, 1.844, 2.131], [8.737, 6.487, 7.641], [9.194, 0.147, 8.128], [6.548, 4.202, 0.206], [4.452, 5.745, 7.609], [8.828, 7.404, 5.481], [0.028, 7.176, 6.62], [1.975, 0.342, 8.52], [6.462, 10.202, 9.967], [7.188, 1.696, 1.037], [10.1, 6.17, 3.358], [2.725, 8.12, 0.763], [6.526, 9.325, 5.745], [8.313, 7.913, 2.927], [2.421, 4.312, 10.759], [9.93, 3.305, 6.009], [10.07, 2.574, 8.514], [4.863, 3.348, 6.647], [3.98, 0.022, 10.714], [4.738, 8.32, 10.406], [1.339, 6.274, 2.214], [7.988, 2.268, 6.994], [10.238, 5.774, 9.375], [3.913, 4.774, 1.684], [2.585, 2.932, 2.296], [10.501, 8.781, 4.038], [0.684, 4.598, 7.738], [7.764, 3.358, 4.945], [5.096, 0.583, 4.013], [8.544, 8.549, 10.357], [1.843, 8.87, 7.758], [1.491, 6.569, 8.679], [4.358, 10.29, 2.078], [4.878, 2.631, 1.664], [1.81, 2.468, 9.463], [8.019, 5.431, 9.726], [4.454, 2.836, 4.401], [7.681, 10.046, 3.78], [7.176, 9.472, 1.55], [3.162, 10.607, 6.196], [9.213, 2.76, 3.207], [2.57, 6.871, 6.166], [4.244, 5.075, 5.09], [9.405, 8.797, 7.473], [1.745, 8.83, 2.985], [8.806, 0.184, 0.126], [7.073, 3.749, 2.72], [10.717, 4.445, 1.873], [4.296, 9.888, 8.38], [7.85, 1.941, 9.658], [4.956, 9.049, 3.946], [1.319, 2.155, 7.127], [3.816, 6.227, 10.719], [8.566, 10.459, 5.92], [0.088, 8.167, 0.904], [5.053, 7.53, 5.746], [2.82, 1.112, 4.352]], "Si": [[4.092, 6.319, 6.131], [9.488, 7.538, 4.043], [8.7, 1.712, 8.348], [4.906, 9.843, 9.893], [2.865, 10.123, 7.696], [7.737, 9.808, 0.041], [6.438, 3.057, 1.376], [1.481, 7.37, 7.242], [1.426, 7.854, 1.702], [4.876, 4.231, 8.01], [10.166, 2.878, 1.899], [0.049, 3.187, 7.292]], "Sr": [[10.648, 9.596, 9.812], [8.988, 6.662, 0.805]]}}, "run_times": ["melt and quench on the learned potential PET-MAD-S 1.6 (with VASP's single points, to correct its pressure), 6 runs (97 to 100 atoms): 5,917 to 6,437 s each on 4 vCPUs (AMD EPYC).", "r²SCAN+rVV10 relaxation in VASP, 6 runs (97 to 100 atoms): 285 to 1,532 s each on 16 vCPUs (AMD EPYC, Intel Xeon).", "r²SCAN response to a field in VASP, 4 runs (97 to 100 atoms): 977 to 2,973 s each on 16 vCPUs (AMD EPYC).", "r²SCAN+rVV10 force constants in VASP, 4 runs (97 to 100 atoms): 657 to 1,171 s each on 16 vCPUs (AMD EPYC).", "r²SCAN+rVV10 elastic constants in VASP, 5 runs (97 to 100 atoms): 674 to 1,476 s each on 16 vCPUs (AMD EPYC, Intel Xeon).", "HSE06 levels in VASP, 4 runs (97 to 100 atoms): 112 to 204 s each on 16 vCPUs (AMD EPYC, Intel Xeon).", "r²SCAN optical spectrum in VASP, 4 runs (97 to 100 atoms): 401 to 582 s each on 16 vCPUs (AMD EPYC, Intel Xeon).", "r²SCAN+rVV10 elastic constants in VASP, with no result: 1,255 s on 16 vCPUs (AMD EPYC).", "r²SCAN response to a field in VASP (again, by damped steps, as the Born charges had missed their sum rule) (100 atoms): 3,403 s on 16 vCPUs (AMD EPYC)."]}